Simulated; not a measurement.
{"formula": "Cd2ZrF8", "space_group": "I-42m", "property": "refractive index and optical absorption", "method": {"name": "r²SCAN by independent particles, moved to HSE06's gap, without excitons, local fields, phonons or spin–orbit coupling", "program": "dft", "known_error": "In our tests on 54 crystals with direct gaps over 1.2 eV, it missed the refractive index measured below the gap by 3% on average, while Abbe numbers were about a quarter too high, and absorption near the edge was often only half the measured."}, "notes": ["The onsets rest on HSE06's gap, which is too narrow in such halides, and leave out excitons, which lower a real edge and so take back part of that error. In our tests on five, that gap lay from 1.5 eV under the measured edge of absorption to 0.3 above it.", "The remaining notes are on the crystal's structure and ground state.", "The gap of a halide in r²SCAN is typically 25 to 35% too narrow, by our tests."], "structure": {"cell": {"a": 5.142, "c": 11.168}, "sites": [["Cd", "4e", 0, 0, 0.326], ["Zr", "2a", 0, 0, 0], ["F", "8i", 0.18, 0.18, 0.1637], ["F", "8i", 0.2364, 0.2364, 0.444]], "relaxed_in": "r²SCAN", "starting_structure": "a calculated one, made by putting other elements into a structure from the Materials Project or the Crystallography Open Database and relaxing it with the learned potential PET-OMat"}, "values": {"refractive_index_at_long_wavelengths": 1.56, "electronic_permittivity": 2.44, "refractive_index_at_589_nm": 1.57, "birefringence_at_long_wavelengths": 0.001, "birefringence_at_589_nm": 0.001, "abbe_number": 74, "onset_of_direct_absorption_at_1_per_μm_eV": 7.43, "onset_above_band_gap_eV": 0.57, "onset_of_direct_absorption_at_10_per_μm_eV": 7.96, "direct_absorption_at_589_nm_per_μm": 0, "efficiency_of_an_ideal_solar_cell_0.5_μm_thick_by_direct_absorption_percent": 0.0}, "ground_state": {"method": "r²SCAN", "program": "dft", "energy_above_hull_meV_per_atom": 15, "magnetic_order": "none"}, "notes_on_the_results": {"notes": ["Every transition is moved up by 1.47 eV, which makes the least direct gap 7.34 eV, as in HSE06. The band gap in HSE06 is 6.86 eV, and without phonons nothing is absorbed between the two.", "The transition across r²SCAN's least direct gap, at Γ, is weak: its Kane energy 2|p|²/m is 0.29 eV, as a mean over polarisations (0.43 across c and 0.00 along c). That is summed over the 2 transitions within about 0.03 eV of the lowest. The first transition at that point whose mean Kane energy is 1 eV or more lies 0.10 eV higher.", "Some polarisation reaches 1 per μm at 7.36 eV, and at 7.63 eV all of them do, a spread of 0.27 eV. By axis, it is first reached at 7.63 eV across c and 7.36 eV along c.", "Up to 14 eV, the mean ε₂, smoothed by 0.1 eV, has peaks of 3.5 at 10.3 eV and 2.8 at 11.7 eV."]}, "run_times": {"this_property": ["HSE06 single point with band energies (11 atoms, 32 k-points, bands at 3 k-points): 16 s on 16 vCPUs (Intel Xeon).", "r²SCAN single point with independent-particle optics (11 atoms, 147 k-points, 94 bands, k·p interpolation between the k-points): 42 s on 4 vCPUs (Intel Xeon).", "r²SCAN single point with independent-particle optics (11 atoms, 147 k-points, 1 k-point for the optics, 28 empty bands): 23 s on 4 vCPUs (Intel Xeon).", "Together these used 8.6 vCPU-minutes."]}}